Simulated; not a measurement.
{"material": "Cmcm TaB(010) on Fm-3m LaS(100)", "family": "joints between two conductors", "design": {"substrate": "LaS", "film": "TaB", "fit": 1}, "method": "One abrupt interface between two stoichiometric slabs in vacuum, at 0 K, with the film strained to the substrate. Indices are on the axes of each space group's standard setting. Each crystal was relaxed beforehand in r²SCAN+rVV10 in VASP. The learned potential PET-MAD ranked its faces and endings, and with D3 chose the arrangement, and but for magnetic metals and some other magnets set the film's thinning and inner displacements and each slab's far face, which DFT holds as they are. r²SCAN+rVV10 in our DFT code (PAW, 480 eV, dipole correction) relaxed up to 6 Å on each side of the interface, and the same atoms of each slab alone, for up to three pairs of endings. The values are those of the pair whose joined cell has the lowest energy in that DFT, once their unlike far faces are allowed for. The joined cells have the same atoms, and what one far face costs more than another is taken from single points of the same method, on slabs as wide as one repeat of the ending, which have those far faces, as the potential relaxed them, under the same top.", "check_against_measurements": {"summary": "The works were compared with published values for 30 pairs. The 6 pairs of solid elements, whose values rest on estimated surface energies, were 0.27 J/m² off (root mean square), but the 24 of a metal on a carbide, nitride or boride, mostly measured as liquid drops and then raised by 28% (the median by which the solid metals' calculated surface energies exceed their liquids' measured surface tensions), were 1.3 J/m² too high on average, and their differences hardly beat predicting none (1.15 against 1.26 J/m²). The work functions of 41 faces, nearly all of elements, were 0.31 eV off, and 0.11 eV too low on average. Works between other compounds, and the distance, are unchecked. About a fifth of the library was added after this comparison: most of its magnets, ordered alloys and semimetals, every crystal of over 24 atoms, and those with Pr, Nd or a noble gas.", "properties": {"work of separation": {"bar": "missed, with an error in a change of 1.18 J/m², against a bar of 0.45 and 1.44 for predicting no change", "least_change_taken_as_resolved": "1.45 J/m²"}, "contact potential": {"bar": "missed, with an error in a change of 0.41 eV, against a bar of 0.30 and 0.82 for predicting no change", "least_change_taken_as_resolved": "0.45 eV"}}}, "warnings": ["Nothing tests how far the two crystals would react in time, or whether this interface could be grown. Other faces, endings or oxygen contents can give very different values."], "caution": "Some of these results are doubtful; see the notes after them.", "substrate": {"formula": "LaS", "space_group": "Fm-3m", "lattice_lengths_A": [5.866, 5.866, 5.866], "face": "(100)", "cells_in_the_ending": 1, "outer_planes_before_relaxing": "LaS, LaS at 2.9 Å", "on_the_relaxed_bare_face": "each element's outermost atom lies at a depth of 0.0 Å for S and 0.2 Å for La", "bare_work_function_eV": 2.02}, "film": {"formula": "TaB", "space_group": "Cmcm", "lattice_lengths_A": [3.273, 8.664, 3.15], "face": "(010)", "cells_in_the_ending": 1, "outer_planes_before_relaxing": "B, Ta at 0.7 Å, Ta at 2.5 Å", "on_the_relaxed_bare_face": "each element's outermost atom lies at a depth of 0.0 Å for B and 0.4 Å for Ta", "note": "The lattice lengths are the unstrained crystal's, and the bare levels the strained film's.", "bare_work_function_eV": 4.98}, "fit": "8 cells of TaB(010) on 5 of LaS(100), with [10-1] along [01-3], in 86.0 Å² and 136 atoms; the film is strained by +4.1% and +0.2% in the plane and −0.7% along its normal", "values": {"work_of_separation_J_per_m2": 1.66, "shortest_distance_across_A": 2.64, "contact_potential_eV": 2.97}, "standard_errors": {}, "definitions": {"work_of_separation_J_per_m2": "The energy to part the interface into two relaxed slabs, with the film still strained.", "shortest_distance_across_A": "The shortest distance between an atom of the substrate and one of the film.", "contact_potential_eV": "The film's work function less the substrate's, on the bare faces that join."}, "search": ["the learned potential PET-MAD, with D3's dispersion, relaxed 32 placings of 2 pairs of endings, and has a work of separation of 2.00 J/m² for this one", "LaS ends, before relaxing and in one cell of its face, in LaS, LaS at 2.9 Å", "TaB ends, before relaxing and in one cell of its face, in B, Ta at 0.7 Å, Ta at 2.5 Å"], "other_endings": ["in the same DFT with TaB ending in Ta, B at 0.7 Å, B at 1.8 Å, Ta at 2.5 Å, which ranks 0.17 J/m² behind: contact potential +2.13 eV and work of separation 2.30 J/m², with a bare work function of 4.15 eV for TaB and Ta–S nearest across (its joined cell's furthest atom, of S, moved 0.34 Å)"], "bonding": "shortest distance across 2.64 Å (B–La, the film's atom first); contacts within 1.17 times their covalent radii and 0.7 Å of both atoms' shortest: B–La 9.3 per nm² at 2.64–3.38 Å, Ta–La 5.8 per nm² at 3.11–3.59 Å", "structure": {"cell_A": [[4.148, 8.295, 0.0], [-8.295, 4.148, 0.0], [0.0, 0.0, 38.4]], "symbols": "La S La S La S La S La S La S La S La S La S La S La S La S La S La S La S La S La S La S La S La S B Ta Ta B B Ta Ta B B Ta Ta B B Ta Ta B B Ta Ta B B Ta Ta B B Ta Ta B B Ta Ta B B Ta Ta B B Ta Ta B B Ta Ta B B Ta Ta B B Ta Ta B B Ta Ta B B Ta Ta B B Ta Ta B B Ta Ta B B Ta Ta B B Ta Ta B B Ta Ta B B Ta Ta B B Ta Ta B B Ta Ta B B Ta Ta B", "substrate_atoms": 40, "positions_from_the_learned_potential_A": [[-2.08, 6.23, 7.83], [-4.15, 4.15, 7.59], [-4.15, 4.15, 10.63], [-2.08, 6.23, 10.64], [-2.07, 6.23, 13.54], [-4.15, 4.15, 13.65], [-4.08, 4.18, 17.06], [-2.07, 6.27, 16.35], [-2.08, 10.38, 7.83], [-4.15, 8.3, 7.59], [-4.15, 8.3, 10.63], [-2.08, 10.37, 10.64], [-2.07, 10.38, 13.54], [-4.15, 8.3, 13.64], [-4.15, 8.32, 16.93], [-2.11, 10.4, 16.34], [-6.22, 6.23, 7.83], [-0.0, 0.01, 7.59], [-0.0, 0.0, 10.63], [-6.22, 6.23, 10.64], [-6.22, 6.22, 13.58], [0.0, 0.0, 13.66], [4.14, 8.28, 17.06], [-6.16, 6.21, 16.45], [2.07, 6.23, 7.83], [-0.0, 4.15, 7.59], [-0.0, 4.15, 10.63], [2.07, 6.23, 10.64], [2.07, 6.22, 13.57], [0.01, 4.14, 13.65], [-0.01, 4.09, 17.05], [2.03, 6.17, 16.42], [-2.08, 2.08, 7.83], [-0.0, 8.3, 7.59], [-0.0, 8.3, 10.63], [-2.08, 2.08, 10.64], [-2.07, 2.07, 13.52], [0.0, 8.3, 13.65], [-0.06, 8.31, 17.08], [-2.08, 2.05, 16.3], [-1.28, 4.27, 30.81], [0.79, 3.23, 30.45], [-1.28, 4.27, 28.55], [0.79, 3.23, 27.91], [0.27, 4.79, 26.79], [-5.95, 7.9, 26.1], [0.28, 4.79, 24.3], [-5.95, 7.9, 23.6], [-1.28, 4.28, 22.5], [0.79, 3.25, 21.84], [-1.32, 4.28, 20.02], [0.76, 3.26, 19.55], [0.79, 8.42, 30.81], [2.87, 7.38, 30.45], [0.79, 8.42, 28.55], [2.87, 7.38, 27.91], [2.35, 8.94, 26.79], [-3.87, 12.05, 26.1], [2.35, 8.94, 24.3], [-3.87, 12.05, 23.61], [0.79, 8.41, 22.51], [2.88, 7.38, 21.84], [0.82, 8.41, 20.05], [2.9, 7.43, 19.54], [-0.24, 1.16, 30.81], [-6.46, 4.27, 30.45], [-0.24, 1.16, 28.55], [-6.47, 4.27, 27.91], [-6.99, 5.83, 26.79], [-4.91, 4.79, 26.1], [-6.98, 5.83, 24.3], [-4.92, 4.79, 23.6], [-0.24, 1.16, 22.5], [-6.47, 4.27, 21.83], [-0.24, 1.2, 20.03], [-6.48, 4.25, 19.47], [-5.43, 6.34, 30.81], [-3.35, 5.31, 30.45], [-5.43, 6.34, 28.55], [-3.35, 5.31, 27.91], [-3.87, 6.86, 26.79], [-1.8, 5.83, 26.1], [-3.88, 6.87, 24.29], [-1.8, 5.83, 23.6], [-5.43, 6.35, 22.47], [-3.37, 5.31, 21.84], [-5.46, 6.33, 19.88], [-3.39, 5.28, 19.54], [1.83, 5.31, 30.81], [-4.39, 8.42, 30.45], [1.83, 5.31, 28.55], [-4.39, 8.42, 27.91], [-4.91, 9.97, 26.79], [-2.84, 8.94, 26.1], [-4.91, 9.97, 24.29], [-2.84, 8.93, 23.6], [1.83, 5.31, 22.47], [-4.39, 8.41, 21.83], [1.84, 5.34, 19.9], [-4.38, 8.41, 19.54], [-3.35, 10.49, 30.81], [-1.28, 9.46, 30.45], [-3.36, 10.49, 28.55], [-1.28, 9.45, 27.91], [-1.8, 11.01, 26.79], [0.27, 9.97, 26.1], [-1.8, 11.01, 24.3], [0.27, 9.97, 23.62], [-3.35, 10.49, 22.48], [-1.28, 9.44, 21.85], [-3.33, 10.48, 19.95], [-1.25, 9.41, 19.54], [-4.39, 3.23, 30.81], [-2.32, 2.2, 30.45], [-4.39, 3.23, 28.55], [-2.32, 2.2, 27.91], [-2.84, 3.75, 26.79], [-0.76, 2.72, 26.1], [-2.84, 3.76, 24.3], [-0.76, 2.72, 23.62], [-4.4, 3.24, 22.5], [-2.32, 2.2, 21.88], [-4.41, 3.2, 20.04], [-2.33, 2.21, 19.55], [-2.32, 7.38, 30.81], [-0.24, 6.34, 30.45], [-2.32, 7.38, 28.55], [-0.24, 6.34, 27.91], [-0.76, 7.9, 26.79], [1.31, 6.86, 26.1], [-0.77, 7.9, 24.3], [1.31, 6.86, 23.6], [-2.32, 7.38, 22.48], [-0.24, 6.34, 21.83], [-2.3, 7.36, 19.94], [-0.23, 6.35, 19.47]], "relaxed_positions_A": [[-2.08, 6.23, 7.83], [-4.15, 4.15, 7.59], [-4.15, 4.15, 10.63], [-2.08, 6.23, 10.64], [-2.03, 6.21, 13.54], [-4.1, 4.13, 13.68], [-3.99, 4.14, 16.99], [-1.99, 6.22, 16.35], [-2.08, 10.38, 7.83], [-4.15, 8.3, 7.59], [-4.15, 8.3, 10.63], [-2.08, 10.37, 10.64], [-2.03, 10.36, 13.55], [-4.11, 8.28, 13.65], [-4.06, 8.28, 16.85], [-1.98, 10.32, 16.37], [-6.22, 6.23, 7.83], [-0.0, 0.01, 7.59], [0.0, 0.0, 10.63], [-6.22, 6.23, 10.64], [-6.18, 6.2, 13.58], [0.04, -0.02, 13.68], [4.29, 8.23, 16.92], [-6.06, 6.18, 16.47], [2.07, 6.23, 7.83], [-0.0, 4.15, 7.59], [0.0, 4.15, 10.63], [2.07, 6.23, 10.64], [2.11, 6.2, 13.57], [0.04, 4.12, 13.67], [0.1, 4.08, 16.93], [2.14, 6.14, 16.42], [-2.08, 2.08, 7.83], [-0.0, 8.3, 7.59], [0.0, 8.3, 10.63], [-2.08, 2.08, 10.64], [-2.04, 2.05, 13.55], [0.04, 8.28, 13.68], [0.06, 8.19, 17.01], [-1.96, 2.0, 16.35], [-1.33, 4.29, 30.78], [0.74, 3.26, 30.42], [-1.33, 4.29, 28.51], [0.74, 3.26, 27.88], [0.22, 4.81, 26.75], [-6.0, 7.92, 26.07], [0.23, 4.82, 24.27], [-6.0, 7.92, 23.57], [-1.33, 4.31, 22.44], [0.74, 3.28, 21.78], [-1.38, 4.32, 19.97], [0.69, 3.28, 19.46], [0.74, 8.44, 30.78], [2.82, 7.4, 30.42], [0.74, 8.44, 28.51], [2.82, 7.4, 27.88], [2.3, 8.96, 26.75], [-3.92, 12.07, 26.07], [2.3, 8.96, 24.27], [-3.92, 12.07, 23.58], [0.74, 8.44, 22.45], [2.83, 7.42, 21.78], [0.76, 8.46, 20.02], [2.84, 7.51, 19.42], [-0.29, 1.18, 30.78], [-6.51, 4.29, 30.42], [-0.29, 1.18, 28.51], [-6.51, 4.29, 27.88], [-7.03, 5.85, 26.75], [-4.96, 4.81, 26.07], [-7.03, 5.86, 24.27], [-4.97, 4.81, 23.59], [-0.29, 1.19, 22.43], [-6.53, 4.3, 21.77], [-0.32, 1.25, 19.97], [-6.52, 4.24, 19.39], [-5.48, 6.37, 30.78], [-3.4, 5.33, 30.42], [-5.48, 6.37, 28.51], [-3.4, 5.33, 27.88], [-3.92, 6.89, 26.75], [-1.85, 5.85, 26.07], [-3.93, 6.89, 24.27], [-1.85, 5.85, 23.58], [-5.49, 6.38, 22.4], [-3.43, 5.33, 21.79], [-5.52, 6.37, 19.79], [-3.44, 5.32, 19.46], [1.78, 5.33, 30.78], [-4.44, 8.44, 30.42], [1.78, 5.33, 28.51], [-4.44, 8.44, 27.88], [-4.96, 10.0, 26.75], [-2.89, 8.96, 26.07], [-4.96, 9.99, 24.26], [-2.89, 8.96, 23.59], [1.78, 5.34, 22.4], [-4.44, 8.44, 21.77], [1.8, 5.38, 19.83], [-4.44, 8.45, 19.46], [-3.4, 10.52, 30.78], [-1.33, 9.48, 30.42], [-3.4, 10.51, 28.51], [-1.33, 9.48, 27.88], [-1.85, 11.03, 26.75], [0.22, 10.0, 26.07], [-1.86, 11.04, 24.27], [0.22, 10.0, 23.61], [-3.41, 10.52, 22.42], [-1.33, 9.47, 21.81], [-3.38, 10.5, 19.92], [-1.31, 9.4, 19.48], [-4.44, 3.26, 30.78], [-2.37, 2.22, 30.42], [-4.44, 3.26, 28.51], [-2.37, 2.22, 27.88], [-2.89, 3.78, 26.75], [-0.81, 2.74, 26.07], [-2.89, 3.78, 24.27], [-0.8, 2.74, 23.6], [-4.45, 3.27, 22.45], [-2.37, 2.23, 21.83], [-4.48, 3.22, 20.01], [-2.43, 2.28, 19.5], [-2.37, 7.41, 30.78], [-0.29, 6.37, 30.42], [-2.37, 7.4, 28.51], [-0.29, 6.37, 27.88], [-0.81, 7.92, 26.75], [1.26, 6.89, 26.07], [-0.82, 7.92, 24.27], [1.26, 6.89, 23.58], [-2.38, 7.4, 22.42], [-0.29, 6.37, 21.77], [-2.37, 7.37, 19.9], [-0.27, 6.36, 19.39]], "largest_force_eV_per_A": 0.075}, "notes_on_the_results": {"warnings": ["The comparison with measurements ranked the pairs of endings by their works of separation less the learned potential's costs of cutting their faces, and wasn't repeated with this ranking."]}, "run_times": ["structure search with the learned potential PET-MAD and D3 (136 atoms): 195 s on 16 vCPUs (AMD EPYC).", "r²SCAN+rVV10 relaxation of a slab in our DFT code, 4 runs (40 to 136 atoms): 27 to 253 s each on 16 vCPUs (AMD EPYC).", "r²SCAN+rVV10 single point of a slab in our DFT code, 5 runs (40 to 136 atoms): 32 to 205 s each on 16 vCPUs (AMD EPYC).", "r²SCAN+rVV10 relaxation of a slab in our DFT code (96 atoms): 196 s on 16 vCPUs (AMD EPYC).", "r²SCAN+rVV10 single points of two or three slabs that differ in their far faces, for the ranking, in our DFT code (12 to 16 atoms): 22 s on 16 vCPUs (Intel Xeon)."]}